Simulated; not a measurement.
{"capacitor": "A film of wurtzite Al₀.₆₇Sc₀.₃₃N (0001), 8 cation planes thick, at the polar bulk's lattice, between Pd(111) electrodes", "model": "It's a periodic stack at 0 K, which starts as one domain with abrupt, coherent interfaces, though the search may move their outermost anions. One slab of the electrode joins the film's top to the next image's bottom, which shorts the capacitor. The cell's area is 27.6 Å², each plane has 3 of the film's cations, and the electrodes are strained onto it. The alloy is one ordered arrangement, with the same composition in every layer, and its rarer cations in zigzag chains of neighbours across the film, so its gap can differ from a random alloy's. Unless a change is named, the film starts stoichiometric, in whole bilayers. Polarisation is counted from the flat, layered form's, so it points to the metal-polar face.", "method": "Plane-wave PAW DFT in VASP 6.6.1 at 520 eV, with 6 irreducible k-points, Gaussian smearing of 0.15 eV and no spin. For each face the learned potential PET-MAD proposed structures, from a basin-hopping search of the registry and the outermost atoms' places, at one orientation of the electrode. Where it found several low ones, they were ranked by three DFT steps each, in a film of 6 cation planes whose middle was held as in the bulk. The whole stack's atoms and its third cell vector were then relaxed in r²SCAN+rVV10, with PET-MAD proposing the steps. Every other method is a single point on that structure. A barrier is the distance from the Fermi level to the film's band edge, extrapolated to its outermost cations along the straight line of the electrostatic potential at its middle's atoms, whose slope is the field. In a polar (001) fluorite that line is fitted with a tail from each face, which falls to 31% a plane, so its field is the one that the middle would have without the faces' distortions. r²SCAN+rVV10's edges are those of a crystal that repeats the film's middle, on a Γ-centred mesh and without spin–orbit coupling. Each other method's edges are those, moved by its difference from r²SCAN+rVV10 in the bulk. r²SCAN+rVV10, PBEsol, LDA and RPBE, whose gaps are too small, are each self-consistent in the whole stack, as is TASK, whose gap is wider. The values with HSE06's edges keep r²SCAN+rVV10's potential and Fermi level in the stack. The polarisation is the Berry phase of the crystal that repeats the middle, and the displacement field adds the electrons' response to the film's field, by PBEsol's optical permittivity. A layer's offset is null where it lacks a fifth or more of the bulk's anions. A contact is a pair within 1.2 times the sum of its covalent radii, and isn't a bond where anions lie between two metals.", "known_errors": "These ideal interfaces miss our marks against measured ones, which are rough, oxidised and full of defects. Our 52 barriers with HSE06's edges are a mean of 0.6 eV (28%) off, counting three that we couldn't calculate as wholly wrong, and their changes between electrodes 0.47 eV (94%), with 71% of signs right. In GaN the Fermi level always came out too near the valence band, by up to 1.2 eV. In our own tests, HSE06 in the whole stack differed from its edges alone by a mean of 0.15 eV, and by up to 0.7 (25%). An electrode twice as thick moved two stacks' barriers by up to 0.07 eV (3%), and Quantum ESPRESSO matched VASP's PBEsol barriers to a mean of 0.01 eV (under 1%). The barriers' changes on switching also miss our mark. Eight are a mean of 0.7 eV (130%) from measured ones, which is worse than guessing no change. SrRuO₃'s screening length on BaTiO₃ is 2.1 and 3.4 times two measured ones. An electrode twice as thick moved two stacks' changes by 0.05 eV (14 and 10%). Faces of nearly the same energy can have very different barriers, and the search can miss a lower one. Between HfO₂, Hf₀.₅Zr₀.₅O₂ and ZrO₂ on one electrode, beyond the usual shift between those films, 30% of the barriers differed by over 0.25 eV (14% of their mean), and the worst by 2.5 eV, which can reverse the change on switching. So such a difference may come from the face that was found, and not from the film or electrode.", "numerical_checks": "The relaxation took 3 DFT points, and left a largest force of 0.020 eV/Å. A single point with spin ended with moments of up to 0.42 µB, on Pd, and an energy 0.123 eV a cell lower. A finer k-mesh moves PBEsol's barriers by up to 0.008 eV (0.3% of its gap), and the voltage across the film from -0.239 to -0.246 V (by 3%). Spin moves r²SCAN+rVV10's barriers by up to 0.019 eV (0.6% of its gap), and the voltage across the film from -0.270 to -0.274 V (by 1%).", "the_film's_bulk": {"lattice": "stress-free", "atoms_in_its_cell": 12, "that_cell's_r²SCAN+rVV10_edges_A": [5.636, 5.657, 4.96], "angles_deg": [90.0, 90.0, 119.9], "gaps_eV": {"r²SCAN+rVV10": 3.28, "PBEsol": 2.8, "LDA": 2.75, "RPBE": 2.94, "TASK": 3.93, "HSE06": 4.2}, "the_polar_phase's_r²SCAN+rVV10_polarisation_across_the_film_uC_per_cm2": 106.3, "its_PBEsol_optical_permittivity": 5.7}, "the_electrodes": {"crystal": "fcc Pd", "face": "Pd(111)", "r²SCAN+rVV10_bulk_a_b_c_A": [3.899, 3.899, 3.899], "principal_strains_to_fit_the_film_percent": [2.7, 2.2], "atomic_planes": 5, "atoms_in_its_first_plane": {"Pd": 4}}, "on_switching": {"about": "The downward state is the upward one inverted. Each polarity has its own lowest interfaces, so these include any change in their bonding or registry, which a real electrode may not follow. The effective screening length is ε₀ times the barrier's change over the displacement field's, and is negative where that bonding outweighs the imperfect screening.", "either_electrode": {"electron_barrier_with_the_polarisation_pointing_away_less_towards_it_eV": {"r²SCAN+rVV10": 0.27, "PBEsol": 0.24, "LDA": 0.25, "RPBE": 0.25, "TASK": 0.32, "the_methods_agree_in_sign": "yes", "PBEsol_on_a_finer_k-mesh": 0.25, "r²SCAN+rVV10_with_spin": 0.27}, "r²SCAN+rVV10_effective_screening_length_A": 0.012}}, "polarised_upwards": {"outcome": "It stays polar, with 98% of the bulk's polarisation across its middle.", "between_the_outermost_cation_planes_A": 17.38, "barriers_at_the_bottom_and_top_eV": {"HSE06's edges on r²SCAN+rVV10's line-up": {"for_electrons": [2.37, 2.1], "for_holes": [1.77, 2.04]}, "r²SCAN+rVV10": {"for_electrons": [2.03, 1.76], "for_holes": [1.19, 1.46]}, "PBEsol": {"for_electrons": [1.71, 1.47], "for_holes": [1.03, 1.27]}, "LDA": {"for_electrons": [1.68, 1.43], "for_holes": [1.02, 1.26]}, "RPBE": {"for_electrons": [1.81, 1.56], "for_holes": [1.07, 1.32]}, "TASK": {"for_electrons": [2.54, 2.22], "for_holes": [1.33, 1.65]}, "PBEsol_on_a_finer_k-mesh": {"for_electrons": [1.71, 1.46], "for_holes": [1.03, 1.28]}, "r²SCAN+rVV10_with_spin": {"for_electrons": [2.02, 1.75], "for_holes": [1.21, 1.48]}}, "upward_field_in_the_film_MV_per_cm": {"r²SCAN+rVV10": -1.6, "PBEsol": -1.4, "LDA": -1.4, "RPBE": -1.4, "TASK": -1.8}, "r²SCAN+rVV10_in_the_middle": {"upward_polarisation_of_its_structure_at_no_field_uC_per_cm2": 104.5, "upward_displacement_field_uC_per_cm2": 103.8, "strain_across_the_film_percent": -0.2}, "r²SCAN+rVV10_cation_planes_from_the_bottom": {"height_A": [0.0, 2.49, 4.97, 7.44, 9.92, 12.39, 14.86, 17.38], "cations'_offset_above_their_layer's_anions_A": [0.43, 0.49, 0.49, 0.49, 0.49, 0.49, 0.49, 0.54], "that_offset_in_the_bulk_A": [0.5, 0.5, 0.5, 0.5, 0.5, 0.5, 0.5, 0.5], "states_at_the_Fermi_level_per_eV_and_cation": [0.021, 0.0045, 0.0005, 0.00013, 0.00027, 0.00072, 0.0095, 0.016], "cations'_mean_Bader_charge_e": [2.22, 2.23, 2.23, 2.23, 2.23, 2.23, 2.23, 2.16]}, "r²SCAN+rVV10_interfaces": {"bottom": {"outermost_cations_to_the_electrode's_first_plane_A": 2.53, "that_plane's_buckling_A": 0.37, "outermost_non-metals'_heights_beyond_those_cations_A": {"N": [0.27, 0.51, 0.51]}, "contacts_from_the_film_to_the_electrode": [{"pair": "N–Pd", "per_nm2": 10.9, "shortest_and_mean_A": [2.07, 2.11]}, {"pair": "Sc–Pd", "per_nm2": 14.5, "shortest_and_mean_A": [2.65, 3.33]}, {"pair": "Al–Pd", "per_nm2": 21.7, "shortest_and_mean_A": [2.97, 3.0]}], "Bader_charge_of_the_electrode's_nearer_half_e_per_nm2": 0.9, "outermost_non-metals'_mean_Bader_charges_e": {"N": -1.86}, "search": "PET-MAD relaxed 192 structures, and DFT tried 2. In J/m² over the chosen one they had 0.00, 0.11 in r²SCAN+rVV10, roughly, and 0.00, 0.11 on PET-MAD."}, "top": {"outermost_cations_to_the_electrode's_first_plane_A": 2.28, "that_plane's_buckling_A": 0.3, "outermost_non-metals'_heights_beyond_those_cations_A": {"N": [-0.59, -0.59, -0.44]}, "contacts_from_the_film_to_the_electrode": [{"pair": "Al–Pd", "per_nm2": 14.5, "shortest_and_mean_A": [2.52, 2.65]}, {"pair": "Sc–Pd", "per_nm2": 14.5, "shortest_and_mean_A": [2.52, 3.11]}], "Bader_charge_of_the_electrode's_nearer_half_e_per_nm2": -4.86, "outermost_non-metals'_mean_Bader_charges_e": {"N": -2.17}, "search": "PET-MAD relaxed 192 structures, and DFT tried 2. In J/m² over the chosen one they had 0.00, 0.01 in r²SCAN+rVV10, roughly, and 0.00, 0.01 on PET-MAD."}}, "r²SCAN+rVV10_structure": {"formula": "N24Sc8Al16Pd20", "cell_A": [[5.636, 0.0, 0.0], [-2.818, 4.905, 0.0], [-1.705, -0.871, 31.074]], "atoms_x_y_z_A": "Pd 2.84 3.25 -4.78; Pd 4.14 0.82 -4.78; Pd 1.41 0.90 -4.75; Pd -0.02 3.31 -4.72; Pd 5.59 0.01 -2.77; Pd 4.26 2.34 -2.49; Pd 1.45 2.57 -2.49; Pd -0.19 4.90 -2.39; N 4.58 1.81 -0.51; N 1.76 3.08 -0.51; N -0.76 4.89 -0.27; Sc 2.76 4.89 -0.12; Al 0.00 3.22 0.06; Al 2.82 1.66 0.06; N 2.91 1.78 1.94; N 0.09 3.10 1.95; N 2.67 4.89 2.10; Sc -0.88 4.89 2.42; Al 1.87 3.22 2.52; Al -0.95 1.66 2.53; N 4.61 1.76 4.41; N 1.79 3.12 4.41; N -0.80 4.89 4.60; Sc 2.75 4.89 4.91; Al 0.01 3.21 4.99; Al 2.83 1.67 4.99; N 0.09 3.11 6.88; N 2.91 1.77 6.88; N 2.68 4.89 7.09; Sc -0.87 4.89 7.38; Al -0.95 1.67 7.47; Al 1.87 3.21 7.47; N 4.61 1.77 9.35; N 1.79 3.11 9.35; N -0.79 4.89 9.56; Sc 2.75 4.89 9.85; Al 0.02 3.21 9.95; Al 2.83 1.67 9.95; N 0.09 3.11 11.83; N 2.91 1.77 11.83; N 2.67 4.89 12.03; Sc -0.87 4.89 12.31; Al -0.95 1.67 12.43; Al 1.87 3.21 12.43; N 4.61 1.77 14.31; N 1.79 3.11 14.31; N -0.79 4.89 14.49; Sc 2.76 4.89 14.78; Al 0.01 3.22 14.90; Al 2.83 1.66 14.90; N 0.09 3.11 16.79; N 2.90 1.76 16.79; N 2.65 4.89 16.94; Sc -0.90 4.89 17.37; Al -0.95 1.66 17.39; Al 1.87 3.21 17.39; Pd 5.39 0.03 19.49; Pd 3.96 2.49 19.66; Pd 1.16 2.46 19.68; Pd 2.61 0.03 19.80; Pd -0.29 1.62 21.88; Pd -1.70 4.11 21.90; Pd 1.18 4.09 21.92; Pd 2.54 1.66 21.94; Pd -0.29 3.25 24.09; Pd 1.10 0.81 24.10; Pd 3.92 0.81 24.13; Pd 2.54 3.27 24.13"}}, "run_times": ["r²SCAN+rVV10 relaxation of the film's bulk crystal in VASP (12 atoms): 1,844 s on 32 vCPUs (AMD EPYC).", "r²SCAN+rVV10, PBEsol, LDA, RPBE, TASK band edges of the film's bulk crystal in VASP (12 atoms): 82 s on 32 vCPUs (Intel Xeon).", "HSE06 band edges of the film's bulk crystal in VASP (12 atoms): 927 s on 32 vCPUs (AMD EPYC).", "r²SCAN+rVV10 Berry phases and PBEsol optical permittivity of the film's bulk crystal in VASP (12 atoms): 672 s on 32 vCPUs (AMD EPYC).", "r²SCAN+rVV10 relaxation of an electrode's bulk crystal in VASP (4 atoms): 240 s on 16 vCPUs (AMD EPYC).", "search for an interface's structure with the learned potential PET-MAD, 2 runs (44 atoms): 327 to 352 s each on 32 vCPUs (AMD EPYC).", "first relaxation of a capacitor with the learned potential PET-MAD, 4 runs (56 to 68 atoms): 12 to 17 s each on 8 vCPUs (AMD EPYC).", "r²SCAN+rVV10 relaxation of a capacitor in VASP, with steps from PET-MAD, 4 runs (56 to 68 atoms): 695 to 1,382 s each on 32 vCPUs (AMD EPYC, Intel Xeon).", "r²SCAN+rVV10 single point of a capacitor in VASP, with Bader charges by critic2 (68 atoms): 367 s on 32 vCPUs (AMD EPYC).", "PBEsol, LDA, RPBE single points of a capacitor in VASP (68 atoms): 315 s on 32 vCPUs (Intel Xeon).", "PBEsol single point of a capacitor in VASP (68 atoms): 484 s on 32 vCPUs (AMD EPYC).", "r²SCAN+rVV10 single point of a capacitor with spin in VASP (68 atoms): 880 s on 32 vCPUs (AMD EPYC).", "TASK single point of a capacitor in VASP (68 atoms): 543 s on 32 vCPUs (AMD EPYC).", "r²SCAN+rVV10 band edges and Berry phase of a crystal that repeats the film's middle in VASP (12 atoms): 88 s on 32 vCPUs (AMD EPYC)."]}